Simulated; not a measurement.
{"formula": "BaAg2CrSe4", "space_group": "I222", "property": "Bader charges", "method": {"name": "r²SCAN+rVV10, with Bader's analysis of the density", "program": "our DFT code", "known_error": "In our tests on over 100 crystals, our DFT code's and VASP's mean charges of an element differed by 0.01 e in the median, and by about 0.3 e at most, in perchlorates, where our DFT code's match a calculation with all the electrons."}, "notes": ["A Bader charge is not an oxidation state: in a salt it's usually smaller, and in an alloy it also counts how the atoms share the space.", "Our own script averages the atoms' charges, and gives any maximum of the density on a bond between two like atoms of a non-metal or metalloid to those atoms.", "Electrons between the atoms, as in an electride, count as an atom's unless the density has a maximum there.", "The remaining notes are on the crystal's structure and ground state.", "Without a U, r²SCAN+rVV10 can turn an insulating sulfide or selenide with moments into a metal, as r²SCAN did GaV₄S₈ in our tests, though most such metals had no gap in HSE06 either.", "r²SCAN+rVV10 can give a metal moments that are too large, or that the real one lacks, and can choose the wrong order."], "values": {"mean_charges_e": {"Ag": 0.3, "Ba": 1.48, "Cr": 1.22, "Se": -0.82}, "mean_basin_volumes_Å3": {"Ag": 21.7, "Ba": 27.1, "Cr": 11.7, "Se": 31.1}}, "structure": {"cell": {"a": 6.793, "b": 7.345, "c": 8.27}, "sites": [["Ag", "4i", 0, 0, 0.3236], ["Ba", "2b", 0.5, 0, 0], ["Cr", "2d", 0, 0.5, 0], ["Se", "8k", 0.1865, 0.3054, 0.1619]], "relaxed_in": "r²SCAN+rVV10", "starting_structure": "a calculated one from the Open Quantum Materials Database"}, "ground_state": {"method": "r²SCAN+rVV10", "program": "our DFT code", "energy_above_hull_meV_per_atom": 103, "magnetic_order": "ferromagnetic"}, "run_times": {"this_property": ["Our DFT code, r²SCAN+rVV10 single point with Bader charges (8 atoms, 8×8×8 k-mesh, spin-polarised): 71 s on 16 vCPUs (AMD EPYC)."]}}